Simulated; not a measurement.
{"property": "capture of carriers at a defect's level", "host": "4H-SiC", "formula": "SiC", "space_group": "P6_3mc", "defect": "an interstitial N next to an interstitial O", "symbol": "N_i–O_i", "level": "(+2/+1)", "series": ["Capture at the levels of N_i–O_i in 4H-SiC", "Capture at the (+2/+1) level of N_i in 4H-SiC, alone and with a neighbouring defect", "Capture at the (+2/+1) level of O_i in 4H-SiC, alone and with a neighbouring defect"], "method": "Every value is calculated by DFT, and not measured, in our plane-wave PAW DFT code. Each is under its method's name: the screened hybrid HSE06; DD-r²SCAN, which is r²SCAN with a share of 1/ε∞ = 0.151 of unscreened exact exchange; the middle-range hybrid HISS; or plain r²SCAN, whose gap is too narrow. The cell has 160 sites, on r²SCAN's lattice, with a shifted 2×2×2 k-mesh and smooth cutoffs centred on 510 eV (HSE06 and HISS) and 540 eV (DD-r²SCAN and r²SCAN). Each charge's start came from a search of many sites, shapes and spins in r²SCAN and HSE06, on an earlier build. HSE06 relaxed those starts. To find two states that a downhill path joins, one charge's structure is then given the other charge and relaxed. Each method relaxed both states at those spins, and followed each along the line through the minima, with closed shells kept unpolarised. Lower electronic states were searched for at both minima's structures, and not at the other points. The points take a looser SCF tolerance than the default, which moved a test's energy by under 0.2 meV. Where the carrier leaves its orbital on the defect, the difference of the two curves is extended as a straight line. Levels have Kumagai and Oba's correction (Phys. Rev. B 89, 195205), and count from that method's own band edges. The ions beyond the cell are added, as a second vibration that a point charge displaces, to the relaxation energies, Huang–Rhys factors, light, barriers and cross-sections. Cross-sections follow Alkauskas, Yan and Van de Walle (Phys. Rev. B 90, 075202), on each method's anharmonic curves. All take HSE06's electron–phonon coupling with the bands within 26 meV of the edge, uncorrected for the cell's charge, and a point charge's Sommerfeld factor at HSE06's harmonic mean mass. That analysis is by our own code. There is no spin–orbit coupling, dispersion term, vibrational entropy or narrowing of the gap by vibrations.", "lab_check": {"result": "This kind missed most of the marks that were set before it was compared with measurements. Only its levels passed. The figures are HSE06's, mostly for Si, Ge and GaN, and no gate oxide or silicon nitride was checked.", "levels": "Passed in HSE06 and DD-r²SCAN, and missed in the other two. 55 of 57 were found, and missed by 0.13 eV on average (10% of the gap), and by up to 0.67. DD-r²SCAN's missed by 0.13, HISS's by 0.18 and r²SCAN's by 0.28. Differences within a host missed by 0.14 eV, which is 90% of their mean size, though those over 0.2 eV had the right sign in 93% of pairs. The only three in oxides (Ga₂O₃ and ZnO) were all about 0.4 eV too shallow (34 to 71% of their depth). HSE06's gaps of GaN and AlN are 8% too narrow, and the other hybrids' 5 to 16% too wide. Oxides' gaps may be further off.", "relaxation_energies": "Missed. 20 were too large by 0.17 eV on average (53% of the measured mean), as an offset and not a factor, and the other hybrids' were larger still. In GaN about 0.07 eV of that comes from how the measured ones are defined. Changes within a host were good to 28%, and those over 0.1 eV had the right sign in 96% of pairs. Ten phonon energies were 37% too low, largely as they leave out the ions beyond the cell.", "light": "Missed. All 16 energies were too low, by 0.45 eV on average (17%; DD-r²SCAN's missed by 12% and HISS's by 11%) and by up to 1.3 in ZnO, though changes over 0.2 eV within a host all had the right sign. Ten widths in GaN were within 11% on average, but their order was unreliable.", "cross_sections": "Missed badly. 30 of 44 got a value. The 16 that release under three times their relaxation energy were off by a median factor of 10, and by up to 10⁵. The other 14 were off by a median factor of about 6,000, and by up to 10¹⁰ or more, nearly all too low, as were all 7 at attractive centres.", "barriers": "Missed. The cross-sections' own had a value for only 11, which missed by 0.02 eV on average, or as much as their size. Of the 16 classical barriers on the curves, 8 were under 0.1 eV, and the rest were 0.12 to 2.3 eV. So a high barrier or a small cross-section here doesn't show that the real capture is slow."}, "known_error": "A random sample, of 69 levels of 25 defects, was repeated in HSE06 in a cell about twice as large, at one k-point. In gaps over 2 eV the levels moved by 0.3% of the gap on average, the relaxation energies by 1.5% of their mean and the barriers by 5% of theirs. In narrower gaps those were 1.3%, 7% and 27%, the last mostly in a few cases. Cross-sections typically moved under twofold, but at worst by over 10⁵ (in Ge). By the later, fuller set of those repeats, about one in nine distances between the minima, and one in seven Huang–Rhys factors, moved by 10% or more. Searching 26 crossings in all coordinates changed their barriers by about 20% of their mean, and lowered 5 by over 0.1 eV. In a small cell, VASP's HSE06 repeated 172 sums of the two relaxation energies to 0.3% of their mean in the wider gaps, and to 0.5% in the narrower. In one more it ended in another electronic state, and was 55% higher. A barrier that rests on an extended curve is rough. Searching 61 defects again, with three times the random moves, found a lower state at 7 of their 183 stable charges (4%).", "definitions": "Q is the mass-weighted distance along the straight line from the higher charge's minimum (x = 0) to the lower's (x = 1). A charge's relaxation energy is its energy at the other's structure above its own minimum. Its phonon energy is from the cell's curvature along Q about that minimum, and its Huang–Rhys factor counts the phonons in its relaxation. A barrier on the curves is the least classical energy at which the two states meet, with the carrier at its band's edge. Tunnelling or a crossing off the line can make a real activation energy far lower, and a repulsive centre's field adds to it. Marcus's is (released − λ)²/4λ, for the mean relaxation energy λ, where the two are within twofold. A capture is inverted if it releases more than the final charge's relaxation energy. Light's energies are vertical ones, between the level and that band's edge. They're given where they lie in the gap and both charges keep the carrier on the defect, and don't show that it glows. A width is at half height, for a Gaussian. It takes one vibration along the line for all those in the cell, and so is narrower than they would give wherever soft and stiff ones both take part. A cross-section is for direct capture by many phonons alone, into one final structure, and is the coefficient over √(3kT/m), with the density-of-states mass. It leaves out capture through excited or hydrogen-like states, other vibrations, Auger capture and light, so a real one can be far larger. The carrier is taken to be in its band, though many oxides trap holes by themselves. A host's atom between the sites, with an empty site beside it, has sometimes just swung aside by about 1 Å, with its bonds whole. A small v is a vacancy.", "band_gap_eV": {"HSE06": 3.14, "DD-r²SCAN": 3.5, "HISS": 3.68, "r²SCAN": 2.61}, "level_above_valence_band_eV": {"HSE06": 0.41, "DD-r²SCAN": 0.55, "HISS": 0.54, "r²SCAN": 0.15}, "distance_between_the_minima_u½Å": {"HSE06": 0.84, "DD-r²SCAN": 0.76, "HISS": 0.76, "r²SCAN": 0.79}, "longest_move_of_an_atom_Å": {"HSE06": 0.1, "DD-r²SCAN": 0.08, "HISS": 0.08, "r²SCAN": 0.1}, "part_of_each_relaxation_energy_from_ions_beyond_the_cell_eV": 0.09, "states": [{"charge": 2, "net_spin_μB": 1, "structure_in_HSE06": "One N lies 0.98 Å from a 4-fold site of Si, with 2 C at 1.39 to 1.43 Å and 1 Si at 1.68 Å. One O lies 0.86 Å from a 4-fold site of C, with 1 C at 1.42 Å and 2 Si at 1.71 to 1.74 Å. Those two atoms are 2.11 Å apart. Of the host's other atoms, these have drawn apart: Si–C from 1.90 to 2.74 Å and Si–C from 1.89 to 2.91 Å.", "relaxation_energy_eV": {"HSE06": 0.44, "DD-r²SCAN": 0.42, "HISS": 0.46, "r²SCAN": 0.38}, "phonon_energy_meV": {"HSE06": 64, "DD-r²SCAN": 69, "HISS": 74, "r²SCAN": 63}, "Huang_Rhys_factor": {"HSE06": 6.1, "DD-r²SCAN": 5.6, "HISS": 5.8, "r²SCAN": 5.3}}, {"charge": 1, "net_spin_μB": 0, "structure_in_HSE06": "One N lies between the sites, with 2 C at 1.44 to 1.48 Å and 1 Si at 1.63 Å. One O lies 0.86 Å from a 4-fold site of C, with 1 C at 1.44 Å and 2 Si at 1.69 to 1.73 Å. Those two atoms are 2.12 Å apart. Of the host's other atoms, these have drawn apart: Si–C from 1.90 to 2.70 Å and Si–C from 1.89 to 2.89 Å.", "relaxation_energy_eV": {"HSE06": 0.42, "DD-r²SCAN": 0.42, "HISS": 0.46, "r²SCAN": 0.37}, "phonon_energy_meV": {"HSE06": 63, "DD-r²SCAN": 70, "HISS": 75, "r²SCAN": 63}, "Huang_Rhys_factor": {"HSE06": 5.9, "DD-r²SCAN": 5.5, "HISS": 5.8, "r²SCAN": 5.3}}], "electron_capture": {"reaction": "N_i–O_i(+2) + e⁻ → N_i–O_i(+1)", "centre": "attractive", "energy_released_eV": {"HSE06": 2.73, "DD-r²SCAN": 2.95, "HISS": 3.15, "r²SCAN": 2.46}, "barrier_on_the_curves_eV": {"HSE06": "over 2.5", "DD-r²SCAN": "over 2.5", "HISS": "over 2.5", "r²SCAN": "over 2.5"}, "Marcus's_barrier_eV": {"HSE06": "over 2.5", "DD-r²SCAN": "over 2.5", "HISS": "over 2.5", "r²SCAN": "over 2.5"}, "emitted_light_eV": {"HSE06": 2.31, "DD-r²SCAN": 2.53, "HISS": 2.68, "r²SCAN": 2.08}, "its_width_at_0_K_eV": {"HSE06": 0.41, "DD-r²SCAN": 0.43, "HISS": 0.46, "r²SCAN": 0.39}, "absorbed_light_that_frees_the_carrier_eV": {"DD-r²SCAN": 3.38, "HISS": 3.61}, "doubts_on_the_cross_section": "In HSE06 the capture releases over three times its relaxation energy, where one vibration gives far too little, and other routes usually take over. An attractive centre often captures much faster through its hydrogen-like states.", "direct_multiphonon_cross_section_at_300_K_cm²": {"HSE06": "under 1e-24", "DD-r²SCAN": "under 1e-24", "HISS": "under 1e-24", "r²SCAN": "under 1e-24"}, "in_HSE06": {"coupling_eV_per_u½Å": 0.057, "coupling_taken_at": "N_i–O_i(+1)", "Sommerfeld_factor_at_300_K": 19.0}}, "hole_capture": {"reaction": "N_i–O_i(+1) + h⁺ → N_i–O_i(+2)", "centre": "repulsive", "energy_released_eV": {"HSE06": 0.41, "DD-r²SCAN": 0.55, "HISS": 0.54, "r²SCAN": 0.15}, "barrier_on_the_curves_eV": {"HSE06": 0.0, "DD-r²SCAN": 0.01, "HISS": 0.0, "r²SCAN": 0.03}, "Marcus's_barrier_eV": {"HSE06": 0.0, "DD-r²SCAN": 0.01, "HISS": 0.0, "r²SCAN": 0.03}, "emitted_light_eV": {"DD-r²SCAN": 0.13, "HISS": 0.07}, "absorbed_light_that_frees_the_carrier_eV": {"HSE06": 0.83, "DD-r²SCAN": 0.97, "HISS": 1.0, "r²SCAN": 0.52}, "direct_multiphonon_cross_section_at_300_K_cm²": {"HSE06": 2.4e-17, "DD-r²SCAN": 2e-17, "HISS": 1.9e-17, "r²SCAN": 6.6e-18}, "its_range_among_the_hybrids_in_decades": 0.1, "in_HSE06": {"coupling_eV_per_u½Å": 0.059, "coupling_taken_at": "N_i–O_i(+2)", "Sommerfeld_factor_at_300_K": 0.0028, "coefficient_at_300_K_cm³_per_s": 2.2e-10, "cross_section_cm²": {"150 K": 4.3e-18, "450 K": 4.7e-17}, "its_activation_energy_near_300_K_eV": 0.05}}, "agreement_between_methods": {"the_level_lies": {"in the gap's lower half": "HSE06, DD-r²SCAN, HISS and r²SCAN"}, "the_lower_barrier_on_the_curves_is": {"the hole's": "HSE06, DD-r²SCAN, HISS and r²SCAN"}, "the_electron's_capture_is": {"inverted": "HSE06, DD-r²SCAN, HISS and r²SCAN"}, "the_hole's_capture_is": {"not inverted": "HSE06 and r²SCAN", "inverted": "DD-r²SCAN and HISS"}, "range_of_λ_among_the_hybrids_as_percent_of_its_mean": 9}, "atoms_in_HSE06": {"orbital_that_takes_the_carrier": "By Löwdin's projections at x = 0.5 and one k-point, which can make like atoms differ, it has 35% on N1 (mostly p), 9% on C1 (mostly p) and 8% on C2 (mostly p), and 5% on the half of the atoms that is furthest from the defect.", "bonds_and_near_distances_that_change_most_Å_from_+2_to_+1": ["C1–Si6 1.962 → 1.906", "N1–C2 1.430 → 1.483", "Si7–C1 1.963 → 1.910", "Si4–C2 1.897 → 1.848", "C1–N1 1.389 → 1.438", "Si5–C2 1.900 → 1.852"], "columns": "atom | place at x = 0, in Å from the defect's middle | move to x = 1, in Å | moments at x = 0 and 1, in μB | Bader charges likewise", "nearest_atoms": ["O1 | 0.00 0.29 -1.02 | 0.00 0.02 -0.01 | 0.02 0.00 | -1.53 -1.53", "N1 | 0.00 -0.29 1.02 | 0.10 0.04 0.01 | 0.30 0.00 | -1.50 -1.60", "C1 | -0.01 -0.69 2.35 | 0.01 -0.04 0.03 | 0.10 0.00 | -1.40 -1.65", "C2 | 0.00 0.92 0.26 | 0.00 0.08 -0.02 | 0.10 0.00 | -0.33 -0.56", "Si1 | 0.00 -1.30 -0.33 | 0.01 0.05 0.06 | 0.02 0.00 | 3.03 3.05", "Si2 | 0.00 0.79 -2.65 | 0.00 0.00 0.01 | 0.00 0.00 | 2.98 2.98", "Si3 | 0.00 1.05 3.00 | 0.00 -0.03 -0.02 | 0.01 0.00 | 2.88 2.89", "Si4 | -1.64 1.86 0.42 | 0.01 0.00 -0.01 | 0.04 0.00 | 2.86 2.87", "Si5 | 1.64 1.87 0.43 | -0.02 0.00 -0.01 | 0.04 0.00 | 2.85 2.86", "Si6 | 1.56 -1.77 2.82 | -0.02 0.02 0.01 | 0.05 0.00 | 2.83 2.84", "Si7 | -1.57 -1.78 2.81 | 0.02 0.03 0.00 | 0.05 0.00 | 2.83 2.84"]}, "curves_in_HSE06": {"columns": "x | Q in u½Å | the cell's energy in eV above its own minimum, of N_i–O_i(+2) | of N_i–O_i(+1). Brackets mark a point that the curve leaves out, as one charge's electrons are changing their state there or before it, and a dash one that wasn't obtained.", "points": ["-2.80 | -2.35 | 2.587 | 4.236", "-2.03 | -1.70 | 1.391 | 2.779", "-1.32 | -1.10 | 0.595 | 1.670", "-0.63 | -0.53 | 0.139 | 0.851", "0.00 | 0.00 | 0.000 | 0.327", "0.25 | 0.21 | 0.022 | 0.185", "0.50 | 0.42 | 0.087 | 0.083", "0.75 | 0.63 | 0.196 | 0.021", "1.00 | 0.84 | 0.348 | 0.000", "1.65 | 1.38 | 0.927 | 0.144", "2.32 | 1.94 | (1.608) | 0.605", "3.00 | 2.51 | – | 1.402", "3.71 | 3.11 | – | 2.598"]}, "host_crystal": {"primitive_cell_Å": ["3.0779 0.0000 0.0000", "-1.5390 2.6655 0.0000", "0.0000 0.0000 10.0772"], "supercell_matrix": [[0, 4, 0], [2, -1, -1], [-5, -2, 0]], "nearest_image_Å": 12.3, "means_over_directions_in_r²SCAN": {"optical_permittivity": 6.64, "static_permittivity": 10.0, "mean_longitudinal_optical_phonon_meV": 121}, "masses_of_one_band_and_valley_in_HSE06": {"electron": {"density_of_states": 0.35, "harmonic_mean": 0.34}, "hole": {"density_of_states": 1.6, "harmonic_mean": 0.68}}}, "run_times": ["HSE06 relaxation and search for lower electronic states in our DFT code, 3 runs (162 atoms): 25 to 31 s each on one H100.", "HSE06 in our DFT code: both charges' relaxations, the points of both curves, and the searches for lower electronic states (162 atoms): 246 s on one H100.", "HSE06 relaxation of the perfect supercell, and band edges in the primitive cell, in our DFT code (160 atoms): 17 s on one H200.", "HSE06 electron–phonon couplings with the band edges in our DFT code (162 atoms): 191 s on one H100.", "DD-r²SCAN in our DFT code: both charges' relaxations, the points of both curves, and the searches for lower electronic states (162 atoms): 262 s on one H100.", "DD-r²SCAN relaxation of the perfect supercell, and band edges in the primitive cell, in our DFT code (160 atoms): 22 s on one H200.", "HISS in our DFT code: both charges' relaxations, the points of both curves, and the searches for lower electronic states (162 atoms): 291 s on one H100.", "HISS relaxation of the perfect supercell, and band edges in the primitive cell, in our DFT code (160 atoms): 24 s on one H200.", "r²SCAN in our DFT code: both charges' relaxations, the points of both curves, and the searches for lower electronic states (162 atoms): 1,304 s on 32 vCPUs (Intel Xeon 6975P-C).", "r²SCAN relaxation of the perfect supercell, and band edges in the primitive cell, in our DFT code (160 atoms): 27 s on 32 vCPUs (AMD EPYC)."]}